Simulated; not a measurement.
{"formula": "Ba2PdPt4In3", "space_group": "P-4m2", "property": "orbital make-up of the electronic states", "method": {"name": "r²SCAN, with Löwdin's projections of the states", "program": "our DFT code", "known_error": "In our tests on 61 crystals, our DFT code and VASP agreed within 0.05 eV on a centre and 1 point on a share nine times in ten, but another choice of orbitals often changes a share by 10 to 60% of itself, and typically moves a centre by 0.1 eV, or by 0.3 for an early metal's d and 0.7 for a metal's p."}, "notes": ["Our DFT code projects the states on free atoms' orbitals, made orthogonal by Löwdin's method, and our own script averages over energy, so counts and shares are approximate.", "A shell's centre is the mean energy of the middle 80% of its filled states, over all its element's atoms, and its marks are the means around their 10% and 90% points. Its count includes its share of the bonds, so a formally empty shell has one too.", "Energies are from the Fermi level, and states are counted down to −12 eV, or −17 for Ba 5p, In 5s and In 5p. A shell may have gaps between its marks, so its centre is a mean and needn't be a level. Weight in a distant band can pull a mark far out, and the centre too.", "Densities of states are of both spins, and are converged to about 5%, except beside narrow peaks and in dips. Those at the Fermi level are averaged over about 0.1 eV, so beside a steep edge they take in its tail.", "The rest of the states lies in shells that aren't named, such as most elements' outer s, or in no orbital, as between the atoms. Most metals' empty p shells aren't projected on, so their neighbours' counts and shares take in part of that weight.", "The empty d shell of Ba is projected on for the shares, and not for the counts.", "The d shell of Ba is wide enough to take in part of the neighbours' states, so its weight at the Fermi level can be too high.", "These states are calculated without spin–orbit coupling, which would split Ba 5p, In 5p and Pt 5d."], "values": {"filled_shells": {"Ba 5p": {"electrons_per_atom": 5.9, "centre_eV": -13.41, "lower_mark_eV": -13.6, "upper_mark_eV": -12.7}, "Pd 4d": {"electrons_per_atom": 9.4, "centre_eV": -2.21, "lower_mark_eV": -3.7, "upper_mark_eV": -0.8}, "Pt 5d": {"electrons_per_atom": 9.2, "centre_eV": -2.9, "lower_mark_eV": -4.1, "upper_mark_eV": -1.5}, "In 5s": {"electrons_per_atom": 1.4, "centre_eV": -5.81, "lower_mark_eV": -7.6, "upper_mark_eV": -1.2}, "In 5p": {"electrons_per_atom": 2.1, "centre_eV": -3.08, "lower_mark_eV": -6.6, "upper_mark_eV": -0.5}}, "states_at_the_fermi_level_per_eV_per_atom": 0.46, "mean_states_per_eV_per_atom_in_ranges_from_the_fermi_level": {"−1.5 to 0 eV": 0.73, "−0.3 to 0 eV": 0.42, "0 to 0.3 eV": 0.51, "0 to 1.5 eV": 0.5}, "shares_at_the_fermi_level_percent": {"In 5p": 31, "Pt 5d": 23, "Ba 5d": 18, "Pd 4d": 9, "In 5s": 6, "the rest": 14}, "states_at_the_fermi_level_per_eV_per_atom_of_its_element": {"Ba 5d": 0.4, "Pd 4d": 0.39, "Pt 5d": 0.26, "In 5s": 0.086, "In 5p": 0.48}}, "structure": {"cell": {"a": 4.609, "c": 11.097}, "sites": [["Ba", "2g", 0, 0.5, 0.2445], ["Pd", "1a", 0, 0, 0], ["Pt", "1c", 0.5, 0.5, 0.5], ["Pt", "1d", 0, 0, 0.5], ["Pt", "2g", 0, 0.5, 0.8633], ["In", "1b", 0.5, 0.5, 0], ["In", "2g", 0, 0.5, 0.6234]], "relaxed_in": "r²SCAN", "starting_structure": "a calculated one from the Alexandria database"}, "ground_state": {"method": "r²SCAN", "program": "our DFT code", "energy_above_hull_meV_per_atom": 88, "magnetic_order": "none"}, "notes_on_the_results": {"notes": ["Within 1.5 eV of the Fermi level the density of states, per eV and atom and averaged over about 0.1 eV, is highest (1.32) at −1.30 eV. It stays above half of that from −1.83 to −1.12 eV, which reaches beyond those 1.5 eV. Within 1.5 eV of the Fermi level it is lowest (0.40) at −0.25 eV."]}, "run_times": {"this_property": ["Our DFT code, r²SCAN single point with density of states, 2 runs (10 atoms, 256 k-points, 1,176-point k-mesh for the density of states): 40 to 61 s each on 16 vCPUs.", "Of these, the runs added for the analysis of the shells (methods run: r²SCAN) used 16 vCPU-minutes.", "Of these, the runs added for the analysis of the Fermi level (methods run: r²SCAN) used 11 vCPU-minutes.", "A calculation may also rest on runs that weren't added for it."]}}